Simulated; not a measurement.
{"formula": "AlTaW2O8", "space_group": "P2/c", "property": "magnetic ordering temperature, exchange couplings and magnons", "method": {"name": "r²SCAN linear response, with a classical Monte Carlo", "program": "The DFT code and UppASD 6.0.2", "known_error": "On insulators it came within a fifth of the measured ordering temperature for 10 of 16 in our first test, but within a quarter for only 3 of 11 in a second, where it gave 0.5 to 5 times the measured one."}, "notes": ["The spins are turned slightly, with all the electrons free to relax, and the energy is mapped on E = −Σ J e·e over pairs of unit vectors, so a positive J favours parallel spins.", "The magnons are from linear spin-wave theory without anisotropy.", "The response is on a k-mesh of 108 points, with 252 empty bands and a smearing of 0.05 eV.", "Moments on 4d and 5d elements, here W, often shrink when they're turned far, which this model leaves out. Of the insulators on which we first tested this response against measurement, only one had such spins.", "The response leaves out the U with which the crystal was relaxed.", "The Curie–Weiss temperature is much rougher than an ordering temperature, and can have the wrong sign where couplings compete.", "A coupling's neighbours are the number of such pairs that an atom of its first site has, on average.", "With the same couplings, quantum spins S would have mean-field and Curie–Weiss temperatures (S + 1)/S times as large as these classical ones.", "The values leave out spin–orbit coupling.", "The remaining notes are on the crystal's structure and ground state.", "The gap in r²SCAN+U may be too narrow, but a U on Mo or W can also open a gap in a crystal that is really a metal.", "The magnetic orders were compared without spin–orbit coupling, which is strong on W, and can change which is lowest.", "r²SCAN+U can choose the wrong magnetic order, or give one to a crystal that really has none."], "caution": "Some of these results are doubtful; see the notes after them.", "structure": {"cell": {"a": 5.075, "b": 5.56, "c": 10.633, "beta": 119.67}, "sites": [["Al", "2e", 0, 0.1653, 0.25], ["Ta", "2f", 0.5, 0.8631, 0.25], ["W", "4g", 0.2423, 0.3507, 0.9976], ["O", "4g", 0.0223, 0.3799, 0.1205], ["O", "4g", 0.0512, 0.1028, 0.6372], ["O", "4g", 0.4288, 0.133, 0.3581], ["O", "4g", 0.4809, 0.3679, 0.8815]], "relaxed_in": "r²SCAN+U (U = 3 eV on W)", "starting_structure": "a calculated one from the Alexandria database"}, "values": {"neel_temperature_K": 155, "mean_field_temperature_K": 841, "curie_weiss_temperature_K": -1040, "model_keeps_the_order": true, "magnon_bandwidth_meV": 280, "fastest_magnon_speed_km_per_s": 120, "slowest_magnon_speed_km_per_s": 23, "mean_spins_with_what_they_induce_μB": {"W": 1.38}, "chief_couplings": [{"pair": "W–W", "distance_Å": 2.99, "neighbours": 1, "spins": "opposed", "J_meV": -116.1}, {"pair": "W–W", "distance_Å": 3.08, "neighbours": 1, "spins": "opposed", "J_meV": -116.7}, {"pair": "W–W", "distance_Å": 4.62, "neighbours": 1, "spins": "opposed", "J_meV": -2.3}, {"pair": "W–W", "distance_Å": 4.66, "neighbours": 1, "spins": "opposed", "J_meV": 1.9}, {"pair": "W–W", "distance_Å": 5.07, "neighbours": 2, "spins": "parallel", "J_meV": -13.4}]}, "ground_state": {"method": "r²SCAN+U", "program": "dft", "energy_above_hull_meV_per_atom": 53, "magnetic_order": "antiferromagnetic"}, "notes_on_the_results": {"notes": ["In this calculation it is an insulator, with a gap of 0.31 eV. That is judged on a k-mesh, between whose points so narrow a gap may close.", "All of one atom's couplings add up to: W +217 meV. In such a sum each counts as positive where it favours this order. The model fades them out between 7 and 14 Å, and each sum is of the faded ones, though the chief couplings are given whole. In the model, parallel spins lie 243 meV per spin above this order, with the structure held.", "In the model this order is stable against every small turn, so no spiral, canting or other order lies lower.", "In one direction its order has next to no stiffness, since its layers or chains are hardly coupled or since couplings cancel, and a lone layer or chain of such spins never quite orders. So the Monte Carlo's figure is only an estimate: the temperature at which the order spreads across the finite sample that was simulated, or across one of its layers. Whether and where the real crystal orders would depend on its anisotropy and on quantum fluctuations, which are left out.", "The remaining notes are on the crystal's structure and ground state.", "Learned potentials relaxed some other structures of this formula and put them higher, and DFT didn't calculate them, so one may still be lower.", "A U works against bonds between atoms of Mo or W, and favours moments in their place. In this crystal, atoms of Mo or W have moments, and their polyhedra share edges or faces. Not all such neighbours really bond. But if these do, their moments, their couplings and the gap may be false, and a form with shorter bonds may be more stable. An oxide may also seem much more stable than it is: of 36 with such moments, the U lowered the energy above the hull in 28, and by over 100 meV per atom in 11."]}, "run_times": {"this_property": ["r²SCAN single point (24 atoms, 75 k-points, spin-polarised, light settings): 27 s on 16 vCPUs (AMD EPYC).", "r²SCAN single point with exchange couplings (24 atoms, 108 k-points, spin-polarised): 11 min on 16 vCPUs (AMD EPYC).", "UppASD, classical Heisenberg Monte Carlo temperature scan with the model's ground state and spin waves (4 spins and 352 couplings per cell, supercells of some thousands of spins): 25 s on 16 vCPUs (AMD EPYC).", "Together these used 3.1 vCPU-hours."]}}